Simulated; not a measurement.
{"formula": "CeNiSn", "space_group": "P6_3/mmc", "property": "electric field gradients and quadrupole couplings", "method": {"name": "r²SCAN", "program": "our DFT code", "known_error": "In our tests on 74 crystals, none a known magnet or with a U, 83 quadrupole couplings lay typically 10% from the measured ones, but small ones can be far off, and in four salts with nearly degenerate d orbitals Fe's Mössbauer splittings were mostly 1.6 to 3 times too large."}, "notes": ["The gradients are for atoms at rest. Vzz is the tensor's principal value of largest size. A coupling is the size of eQVzz/h, for the isotope's tabulated quadrupole moment Q (Stone, IAEA, INDC(NDS)-0833, 2021).", "Spin–orbit coupling is left out, which can move the gradients at and beside Ce and Sn. In our tests it moved some heavy elements' by next to nothing, and Bi's in Bi₂Se₃ by over half.", "The gradient at Ni is less sure than the known error says. In our repeats of gradients over 0.3 × 10²¹ V/m² that passed our other checks, our DFT code's and VASP's sizes differed by over a quarter at 17 of 48 sites of Ni and 12 of 44 of Ir, against 4% of all others.", "The gradients are those of the magnetic state, whose order, uneven filling of the orbitals or slight distortion can give a site a gradient or an asymmetry that the structure's symmetry forbids. Where it makes a site's atoms differ, the largest is given. An NQR line leaves out the hyperfine field of that order, which would split it.", "The remaining notes are on the crystal's structure and ground state.", "A real form can lie above another if it is made at high pressure or temperature. DFT can also misrank two forms, as r²SCAN puts rutile above anatase, and hcp Co above bcc.", "r²SCAN leaves the 4f electron of trivalent Ce at the Fermi level, which can make an insulator a metal. A partly filled 4f shell has several states in r²SCAN, and a calculation can end in one that is up to 0.1 eV per atom above the lowest.", "r²SCAN can give a metal moments that are too large, or that the real one lacks, and can choose the wrong order."], "caution": "Some of these results are doubtful; see the notes after them.", "structure": {"cell": {"a": 4.525, "c": 7.622}, "sites": [["Ce", "2a", 0, 0, 0], ["Ni", "2c", "1/3", "2/3", 0.25], ["Sn", "2d", "1/3", "2/3", 0.75]], "relaxed_in": "r²SCAN", "starting_structure": "a calculated one from the Materials Project"}, "values": {"sites": {"Ce": {"Vzz_1e21_V_per_m2": null}, "Ni": {"Vzz_1e21_V_per_m2": 6.53, "asymmetry": 0.02, "Vzz_axis": "along c", "isotope": "61Ni", "quadrupole_coupling_size_MHz": 25.6, "highest_NQR_line_MHz": 12.8}, "Sn": {"Vzz_1e21_V_per_m2": 15.8, "asymmetry": 0.0}}}, "ground_state": {"method": "r²SCAN", "program": "our DFT code", "energy_above_hull_meV_per_atom": 80, "magnetic_order": "antiferromagnetic"}, "notes_on_the_results": {"notes": ["In 10²¹ V/m², Vzz comes out as −0.65 (asymmetry 0.97) at Ce. That isn't given as a value, since the f shell may be partly filled, and this calculation can't be relied on for which of its orbitals are filled.", "By Löwdin's projections, Ni's d orbitals hold 8.88 electrons, and dxy + dx²−y² − (dxz + dyz)/2 − dz² is −0.04, with z along the axis of Vzz. These counts move charge from anions to cations, so they compare only between sites with like neighbours, and to about 0.03 electron. A positive imbalance makes Vzz more positive, but uneven p orbitals, which aren't counted, often outweigh it.", "At Sn, a coarser mesh of k-points may change the gradient by up to a quarter, or by 0.04 × 10²¹ V/m² where it is small.", "Where the asymmetry is near 1, Vzz's sign and axis say little.", "The remaining notes are on the crystal's structure and ground state.", "The crystal lies 80 meV per atom above another structure of this formula, one built by analogy with a form of ThNiSn, in space group F-43m."]}, "run_times": {"this_property": ["Our DFT code, r²SCAN single point with electric field gradients, 2 runs (12 atoms, spin-polarised): 1.8 min (350 k-points) and 2.8 min (686 k-points) on 16 vCPUs (AMD EPYC).", "Our DFT code, r²SCAN single point (12 atoms, 504 k-points, spin-polarised): 2.4 min on 16 vCPUs (AMD EPYC).", "Together these used 1.9 vCPU-hours."]}}